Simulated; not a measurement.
{"material": "amorphous Mo₄₆B₃₄Al₂₀", "family": "amorphous metals", "design": {"base": "Mo", "second": "B", "second_percent": 34, "third": "Al", "third_percent": 20, "fourth": null, "fourth_percent": 0}, "nominal_atomic_percent": {"Al": 20.0, "B": 34.0, "Mo": 46.0}, "method": "One cell of this glass, which learned potentials quenched from the melt and DFT then relaxed. One cell's values scatter about the glass's. So fast a quench leaves more disorder than a real glass has, and the composition may really crystallise or unmix. VASP then calculated the cells in r²SCAN at one k-point, without spin. A cell counts as relaxed if no force is over 0.15 eV/Å. For the moduli, our DFT code relaxed the atoms of this cell further, to a tolerance of 0.01 eV/Å, in r²SCAN at one k-point, at VASP's volume and with spin treated as in VASP. No atom moved by more than 0.02 Å. Our DFT code then relaxed the atoms again under each of six strains, at ±1%. A cell gives no moduli if an atom then moves by over 0.15 Å. One k-point is coarse for a metal, so a finer mesh could move the moduli either way. The moduli are Voigt's averages, an upper bound. Neighbours are counted within the mean of their solid-angle shells (but within 0.4 Å of the sum of their covalent radii for a pair of B or P with B, Si, P or Ge), and their means are over the atoms. The mean bond length averages each kind of bond's median. The formation energy is from the elements' crystals and molecules, whose runs had their own cutoff and k-meshes, with no correction.", "check_against_measurements": {"summary": "Against measurements on amorphous metals, this method's mean error, and its root-mean-square error in a change, were: density 3% high and 9% (31 cases); Young's modulus 9% low and 17% (58 cases, and 2 with no value). Over amorphous materials of all sorts, they were 1% high and 2% for 50 bond lengths, and 1% high and 13% for 53 coordination numbers. No formation energy or thermal conductivity was compared. Magnetisations were compared almost only for alloys rich in Fe, Co and Ni. The spins start parallel, so a dilute alloy can keep a moment here and really be no ferromagnet, as Co₄₅Y₅₅ did, with 0.12 T. Moduli for which DFT relaxed the atoms under strain, as here, weren't compared with measurements. In those that were, a learned potential proposed how the atoms shift, which relaxes them less fully, and so gives stiffer values. So this record's method is probably further below measured moduli, on average, than that comparison shows.", "properties": {"density": {"bar": "missed, with an error in a change of 9%, against a bar of 5.5% and 80% for predicting no change", "least_change_taken_as_resolved": "10%"}, "Young's modulus": {"bar": "unchecked", "least_change_taken_as_resolved": "22%"}}}, "atoms_in_the_cell": {"Al": 20, "B": 34, "Mo": 46}, "density_g_per_cm3": 7.138, "youngs_modulus_gpa": 211.057, "mean_coordination": 11.46, "mean_bond_length_angstrom": 2.587, "formation_energy_ev_per_atom": -0.09, "bulk_modulus_gpa": 213.869, "shear_modulus_gpa": 79.017, "failures": [], "structure_from_the_learned_potential": {"cubic_cell_side_angstrom": 10.743, "positions_angstrom": {"Al": [[3.895, 8.982, 1.761], [2.011, 6.637, 3.185], [3.626, 8.08, 9.997], [7.112, 8.297, 6.91], [10.148, 7.519, 10.39], [5.781, 4.384, 10.143], [5.344, 2.149, 8.483], [8.612, 8.763, 1.295], [3.385, 4.843, 1.752], [6.954, 0.224, 6.885], [3.859, 0.403, 6.983], [1.419, 6.262, 0.556], [7.98, 1.247, 9.119], [1.614, 9.34, 0.464], [5.067, 6.503, 0.697], [4.84, 2.999, 3.07], [2.513, 5.959, 6.658], [3.942, 0.074, 10.165], [0.489, 2.755, 6.568], [7.835, 4.481, 8.545]], "B": [[9.064, 8.86, 7.208], [10.559, 6.404, 3.609], [8.636, 0.098, 3.03], [0.21, 9.659, 4.228], [0.801, 1.114, 8.284], [7.052, 2.408, 2.123], [0.426, 6.442, 6.974], [5.945, 2.932, 0.987], [3.228, 7.215, 4.801], [9.664, 4.956, 10.098], [9.732, 4.113, 7.441], [3.141, 3.667, 6.374], [6.7, 4.006, 6.67], [4.379, 10.318, 3.315], [10.297, 8.849, 8.495], [4.626, 1.063, 4.045], [8.7, 3.089, 4.647], [6.809, 5.845, 6.926], [6.667, 8.133, 4.748], [10.005, 1.773, 0.51], [0.081, 4.914, 6.344], [0.863, 2.134, 3.171], [10.139, 7.899, 4.397], [6.858, 7.346, 1.806], [1.251, 0.47, 3.894], [7.36, 3.328, 3.518], [7.132, 6.645, 5.393], [1.909, 3.429, 9.901], [6.247, 0.087, 9.987], [3.845, 7.062, 8.06], [6.26, 1.838, 10.409], [2.225, 3.349, 2.999], [8.578, 4.578, 3.589], [10.529, 6.353, 5.349]], "Mo": [[0.279, 8.481, 6.337], [5.022, 7.035, 6.084], [0.687, 4.926, 8.647], [5.995, 6.862, 8.897], [2.666, 2.417, 8.098], [9.984, 1.136, 4.698], [5.147, 2.421, 5.863], [10.14, 10.528, 10.117], [8.007, 9.205, 9.301], [8.22, 3.281, 0.17], [3.468, 4.843, 4.552], [6.028, 8.892, 0.344], [7.809, 6.337, 10.692], [0.024, 0.135, 2.087], [0.82, 3.45, 1.175], [7.067, 1.277, 4.126], [6.796, 4.845, 2.032], [0.258, 4.229, 4.151], [8.219, 6.934, 3.5], [9.296, 2.595, 2.521], [2.465, 9.25, 3.96], [9.198, 6.743, 8.103], [1.449, 7.397, 8.708], [8.317, 2.467, 6.759], [8.632, 9.524, 4.954], [5.156, 9.289, 8.267], [3.841, 2.662, 0.197], [1.876, 9.985, 8.613], [4.775, 4.765, 7.478], [8.605, 5.055, 5.824], [1.496, 1.245, 10.52], [7.965, 0.535, 0.958], [5.395, 0.77, 1.636], [6.69, 9.454, 2.936], [1.357, 0.171, 6.111], [9.754, 0.176, 7.447], [0.147, 8.119, 2.283], [3.294, 5.28, 9.658], [2.792, 1.066, 2.305], [6.123, 4.832, 4.646], [5.103, 7.132, 3.316], [3.024, 8.677, 6.526], [9.733, 5.361, 1.745], [2.533, 2.131, 4.854], [10.217, 2.683, 9.143], [5.307, 9.844, 5.216]]}}, "structure_relaxed_by_dft": {"cubic_cell_side_angstrom": 10.737, "positions_angstrom": {"Al": [[3.888, 8.924, 1.814], [1.938, 6.573, 3.249], [3.656, 8.046, 10.035], [7.141, 8.223, 6.869], [10.127, 7.509, 10.365], [5.759, 4.389, 10.171], [5.521, 2.342, 8.37], [8.61, 8.746, 1.279], [3.317, 4.845, 1.731], [6.972, 0.186, 6.841], [3.951, 0.432, 7.057], [1.465, 6.376, 0.558], [7.943, 1.189, 9.078], [1.622, 9.312, 0.489], [5.104, 6.462, 0.767], [4.705, 3.0, 3.011], [2.5, 5.965, 6.614], [4.042, 0.095, 10.206], [0.484, 2.784, 6.593], [7.7, 4.557, 8.488]], "B": [[9.051, 8.895, 7.15], [10.509, 6.351, 3.628], [8.61, 0.214, 3.034], [0.239, 9.682, 4.287], [0.843, 1.077, 8.316], [7.048, 2.406, 2.119], [0.495, 6.454, 6.998], [5.928, 2.927, 0.993], [3.216, 7.185, 4.783], [9.6, 5.03, 9.906], [9.675, 4.158, 7.531], [3.044, 3.705, 6.345], [6.594, 3.965, 6.642], [4.405, 10.301, 3.309], [10.237, 8.858, 8.455], [4.565, 1.073, 4.044], [8.757, 3.112, 4.687], [6.674, 5.796, 6.855], [6.67, 8.18, 4.74], [10.073, 1.737, 0.549], [10.733, 4.939, 6.384], [0.863, 2.114, 3.151], [10.157, 7.844, 4.432], [6.923, 7.307, 1.815], [1.27, 0.445, 3.923], [7.4, 3.31, 3.52], [6.992, 6.606, 5.298], [1.863, 3.392, 9.892], [6.297, 0.008, 10.043], [3.786, 7.049, 8.087], [6.189, 1.8, 10.369], [2.191, 3.354, 2.987], [8.61, 4.614, 3.584], [10.451, 6.376, 5.422]], "Mo": [[0.298, 8.487, 6.338], [4.979, 7.073, 6.102], [0.723, 4.937, 8.647], [5.943, 6.814, 8.872], [2.661, 2.453, 8.079], [10.034, 1.19, 4.677], [5.121, 2.406, 5.806], [10.175, 10.508, 10.077], [8.003, 9.127, 9.268], [8.281, 3.301, 0.084], [3.432, 4.811, 4.521], [6.032, 8.842, 0.369], [7.798, 6.324, 10.605], [10.732, 0.038, 2.137], [0.766, 3.434, 1.189], [7.032, 1.315, 4.17], [6.953, 4.77, 1.99], [0.2, 4.201, 4.188], [8.239, 6.967, 3.537], [9.277, 2.608, 2.505], [2.443, 9.235, 4.03], [9.282, 6.715, 8.025], [1.454, 7.461, 8.748], [8.251, 2.465, 6.798], [8.69, 9.526, 4.884], [5.198, 9.213, 8.307], [3.839, 2.693, 0.198], [2.109, 10.051, 8.66], [4.705, 4.754, 7.482], [8.505, 5.036, 5.842], [1.582, 1.238, 10.521], [8.004, 0.548, 0.88], [5.413, 0.776, 1.637], [6.696, 9.519, 2.918], [1.39, 0.219, 6.186], [9.767, 0.225, 7.418], [0.128, 8.1, 2.312], [3.277, 5.261, 9.67], [2.787, 0.984, 2.315], [6.095, 4.778, 4.532], [5.209, 7.095, 3.355], [3.028, 8.692, 6.542], [9.764, 5.404, 1.681], [2.505, 2.13, 4.844], [10.207, 2.644, 9.185], [5.272, 9.867, 5.214]]}}, "run_times": ["tight r²SCAN relaxation in our DFT code, 5 runs (100 atoms): 18 to 31 s each on 16 vCPUs (AMD EPYC, Intel Xeon).", "r²SCAN relaxations in our DFT code at a strain of each sign, 20 runs (100 atoms): 30 to 119 s each on 16 vCPUs (AMD EPYC, Intel Xeon)."]}